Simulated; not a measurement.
{"formula": "Re2Al", "space_group": "I4/mmm", "property": "relaxed structure and ground state", "method": {"name": "revPBE+D3", "program": "dft", "in_general": "The crystal is relaxed with density functional theory in a plane-wave PAW code, using revPBE+D3, with spin. That is revPBE, a GGA functional, with the D3(BJ) correction for dispersion forces. DFT starts from a learned potential's guess (PET-MAD or PET-OMat) where that lies near the starting structure, and from the starting structure too where the guess goes far. A few collinear magnetic orders are tried wherever a moment survives, and the relaxation keeps the starting symmetry unless such an order lowers it. All this is at 0 K, for perfectly ordered crystals, without zero-point energy, spin–orbit coupling or a Hubbard U."}, "structure": {"cell": {"a": 2.967, "c": 9.496}, "sites": [["Re", "4e", 0, 0, 0.332], ["Al", "2a", 0, 0, 0]], "relaxed_in": "revPBE+D3", "starting_structure": "a calculated one from the Materials Project", "before_relaxation": {"space_group": "I4/mmm", "cell": {"a": 2.994, "c": 9.54}, "sites": [["Re", "4e", 0, 0, 0.331], ["Al", "2a", 0, 0, 0]]}}, "values": {"volume_Å3_per_atom": 13.94, "density_g_per_cm3": 15.86, "formation_energy_eV_per_atom": -0.286, "band_gap_eV": 0.0, "magnetic_order": "none"}, "notes_on_the_results": {"notes": ["Relaxed Re₂Al: space group I4/mmm, 3 atoms in the primitive cell, 13.94 Å³ per atom, 15.86 g/cm³", "Neighbours: Re has 9 Re (4 at 2.61, 4 at 2.97 and 1 at 3.19 Å) and 4 Al at 2.64 Å [1 more Al at 3.15 Å]. Al has 8 Re at 2.64 Å and 4 Al at 2.97 Å.", "Formation energy: −0.286 eV per atom, from hcp Re (space group P6_3/mmc) and fcc Al (space group Fm-3m).", "Magnetism: no moments. No lower state came from starting with parallel spins.", "Band gap (revPBE+D3): none, so it is a metal. The density of states at the Fermi level, averaged over about 0.1 eV, is 0.45 per eV per atom."]}, "run_times": {"this_calculation": ["revPBE+D3 single point, 4 runs (3 atoms): from 5 s (243 k-points, spin-polarised) to 7 s (800 k-points, spin-polarised, light settings) on 4 vCPUs (Intel Xeon), summing to 23 s.", "revPBE+D3 relaxation, 2 runs (3 atoms): 9 s (972 k-points, 7 steps) and 21 s (6,561 k-points, 4 steps) on 4 vCPUs (Intel Xeon).", "revPBE+D3 single point with band energies (3 atoms, 1,125 k-points, bands at 544 k-points): 7 s on 4 vCPUs (Intel Xeon).", "s-dftd3, D3 dispersion energies at several volumes (3 atoms): 1 s on 4 vCPUs (Intel Xeon).", "Together these used 4.1 vCPU-minutes."]}}